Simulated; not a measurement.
{"material": "amorphous Al₀.₆P₀.₄O₁.₉ on InGaP₂", "family": "amorphous insulators on silicon, germanium and other cubic channels", "design": {"channel": "InGaP2", "host": "Al", "guest": "P", "share": 0.4, "nitrogen": 0}, "what": "band alignment of amorphous Al₀.₆P₀.₄O₁.₉ and InGaP₂(001), as the mean of 10 stacks", "method": "A stack is periodic, with two abrupt interfaces on InGaP₂(001), and has no native oxide, interlayer, hydrogen or fixed charge. Both of the channel's faces end in Ga and In. The insulator has just enough extra anions to take the electrons of the faces' cut bonds. The channel is an unstrained, ordered cell of eight atoms, and not a random alloy. The insulator was melted and quenched between the faces by the learned potential PET-MAD, with every mass set to 25 u, under restraints that keep the channel whole, its back bonds free of anions, the anions apart and the film unpolarised. Then r²SCAN relaxed it for up to about eight steps at one k-point, with the channel's inner planes held, and lined up the two sides by the potentials at their atoms. The insulator's edges are medians over 5 cells of the glass alone, which PET-MAD quenched and r²SCAN relaxed. They are from PBE0 with 1/ε∞ of exact exchange, in one snapshot of PET-MAD's zero-point and 300 K vibrations. The channel's edges are HSE06's at r²SCAN's lattice, with the valence edge raised as spin–orbit coupling raises r²SCAN's. The code is our DFT code, but for the channel's lattice and spin–orbit shift and the glass's ε∞, which are VASP's. The optical permittivity is from r²SCAN in VASP.", "check_against_measurements": {"summary": "This method failed its check, against internal photoemission from one group on 12 channels and photoemission from seven groups on silicon. Between channels, a change in the insulator's conduction edge over the channel's valence edge was 0.68 eV off (root mean square), where 0.5 was allowed and predicting no change gives 0.70. A change of insulator was 0.69 eV off for electrons, against 0.64, and 0.87 for holes, against 0.92. Without silica, both were about twice as far off as predicting no change. Against internal photoemission, the conduction edges of insulators other than silica lay 0.5 eV too low on silicon, on average, and 0.5 eV too high on germanium. Barriers for holes were 0.7 eV too high on average, and Al₂O₃'s and HfO₂'s on silicon 0.9 to 2.3 eV too high. Nine of the alloy channels weren't compared, SiGe among them. The channel's gap, which the barrier for electrons subtracts, is unchecked, as are the density, the permittivity and the bonds.", "properties": {}}, "caveats": ["The potential feels no long-range field, and it sets where the ions near the interface end up, and so the interface's dipole. Melting eight pairs again in r²SCAN moved their mean barriers by up to 0.7 eV, and the standard errors leave that out.", "A stack has a gap if r²SCAN gives it over 0.3 eV at its one k-point. The others are averaged in, and the mean is unsound if they are the majority.", "By our own rule, a cell is partly crystallised if its cations' strongest Bragg peak is over half a perfect crystal's. Glassy ones have 0.15 to 0.4 of it, and some lie between.", "The hybrid's gaps of these glasses can miss those of real films by about 2 eV either way. Silica's is 9.9 eV against a measured 8.9 (Afanas'ev and Stesmans, 2000)."], "percent_of_stacks_with_a_gap": 90.0, "channel_gap_ev": 1.741, "values": {"electron_barrier_ev": 3.398, "hole_barrier_ev": 3.482, "insulator_gap_ev": 8.621, "density_g_cm3": 2.284, "optical_permittivity": 2.168}, "standard_errors_of_sampling": {"electron_barrier_ev": 0.21, "hole_barrier_ev": 0.239, "insulator_gap_ev": 0.156, "density_g_cm3": 0.04, "optical_permittivity": 0.025}, "standard_deviation_between_stacks_ev": 0.621, "with_the_glass_edges_from": {"r2scan": {"electron_barrier_ev": 2.322, "hole_barrier_ev": 0.999}, "hse06": {"electron_barrier_ev": 2.546, "hole_barrier_ev": 1.849}, "dielectric_dependent_pbe0_at_rest": {"electron_barrier_ev": 3.618, "hole_barrier_ev": 3.655}}, "partly_crystallised_but_counted_with_the_rest": {"stacks": "0 of 10", "cells_of_the_glass": "0 of 5"}, "definitions": "The barrier for holes is the channel's valence edge less the insulator's, and that for electrons is the insulator's conduction edge less the channel's. By our own rule, the glass's valence edge passes over one filled level for every 20 anions, which in oxides usually puts it 0.2 to 0.7 eV under the highest, and with nitrogen can put it further. Its conduction edge passes over up to as many empty levels that are spread over fewer than ten atoms.", "run_times": ["r²SCAN and HSE06 on the channel's crystal in our DFT code (8 atoms): 85 s on 16 vCPUs (Intel Xeon).", "melt, quench and vibrations of the glass with PET-MAD, 6 runs (116 atoms): 2,844 to 3,034 s each on 4 vCPUs (AMD EPYC).", "r²SCAN relaxation of the glass in our DFT code, with no result: 338 s on 16 vCPUs (AMD EPYC).", "r²SCAN relaxation of the glass in our DFT code, 5 runs (116 atoms): 113 to 223 s each on 16 vCPUs (AMD EPYC).", "levels of the glass in our DFT code, once with HSE06 and twice with dielectric-dependent PBE0, 5 runs (116 atoms): 289 to 526 s each on 16 vCPUs (AMD EPYC, Intel Xeon).", "melt and quench of the insulator on the channel with PET-MAD, 10 runs (245 atoms): 583 to 2,730 s each on 16 vCPUs (AMD EPYC, Intel Xeon).", "r²SCAN relaxation of the stack in our DFT code, 10 runs (245 atoms): 222 to 728 s each on 16 vCPUs (AMD EPYC, Intel Xeon)."]}